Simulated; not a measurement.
{"material": "P6/mmm YCu₅(10-10) on Im-3m Cr(100)", "family": "joints between two conductors", "design": {"substrate": "Cr", "film": "YCu5", "fit": 1}, "method": "One abrupt interface between two stoichiometric slabs in vacuum, at 0 K, with the film strained to the substrate. Indices are on the axes of each space group's standard setting. Each crystal was relaxed beforehand in r²SCAN+rVV10 in VASP. The learned potential PET-MAD ranked its faces and endings, and with D3 chose the arrangement, and but for magnetic metals and some other magnets set the film's thinning and inner displacements and each slab's far face, which DFT holds as they are. r²SCAN+rVV10 in our DFT code (PAW, 480 eV, dipole correction) relaxed up to 6 Å on each side of the interface, and the same atoms of each slab alone, for up to three pairs of endings. The values are those of the pair with the highest work of separation less the cost of its two cuts, which is the potential's less what the bare slabs gain in DFT.", "check_against_measurements": {"summary": "The works were compared with published values for 30 pairs. The 6 pairs of solid elements, whose values rest on estimated surface energies, were 0.27 J/m² off (root mean square), but the 24 of a metal on a carbide, nitride or boride, mostly measured as liquid drops and then raised by 28% (the median by which the solid metals' calculated surface energies exceed their liquids' measured surface tensions), were 1.3 J/m² too high on average, and their differences hardly beat predicting none (1.15 against 1.26 J/m²). The work functions of 41 faces, nearly all of elements, were 0.31 eV off, and 0.11 eV too low on average. Works between other compounds, and the distance, are unchecked. About a fifth of the library was added after this comparison: most of its magnets, ordered alloys and semimetals, every crystal of over 24 atoms, and those with Pr, Nd or a noble gas.", "properties": {"work of separation": {"bar": "missed, with an error in a change of 1.18 J/m², against a bar of 0.45 and 1.44 for predicting no change", "least_change_taken_as_resolved": "1.45 J/m²"}, "contact potential": {"bar": "missed, with an error in a change of 0.41 eV, against a bar of 0.30 and 0.82 for predicting no change", "least_change_taken_as_resolved": "0.45 eV"}}}, "warnings": ["r²SCAN makes chromium's moments several times too large, and its real order is a spin-density wave, so these values needn't be real chromium's.", "Chromium's calculated lattice constant is 2.3% over the measured one, so the strains aren't real chromium's.", "Nothing tests how far the two crystals would react in time, or whether this interface could be grown. Other faces, endings or oxygen contents can give very different values."], "caution": "Some of these results are doubtful; see the notes after them.", "substrate": {"formula": "Cr", "space_group": "Im-3m", "lattice_lengths_A": [2.951, 2.951, 2.951], "face": "(100)", "cells_in_the_ending": 1, "outer_planes_before_relaxing": "Cr, Cr at 1.5 Å, Cr at 3.0 Å", "space_group_note": "The group is that without the spins. The cell was relaxed in a magnetic order of lower symmetry.", "bare_work_function_eV": 3.81}, "film": {"formula": "YCu5", "space_group": "P6/mmm", "lattice_lengths_A": [4.995, 4.995, 4.01], "face": "(10-10)", "cells_in_the_ending": 1, "outer_planes_before_relaxing": "Cu, Cu₂ at 0.7 Å, Cu at 1.4 Å, YCu at 2.9 Å", "on_the_relaxed_bare_face": "each element's outermost atom lies at a depth of 0.0 Å for Cu and 2.7 Å for Y", "note": "The lattice lengths are the unstrained crystal's, and the bare levels the strained film's.", "bare_work_function_eV": 4.35}, "fit": "3 cells of YCu₅(10-10) on 7 of Cr(100), with [1-21-3] along [012], in 60.9 Å² and 110 atoms; the film is strained by +3.2% and −1.7% in the plane and −0.5% along its normal", "values": {"work_of_separation_J_per_m2": 2.79, "shortest_distance_across_A": 2.4, "contact_potential_eV": 0.54}, "standard_errors": {}, "definitions": {"work_of_separation_J_per_m2": "The energy to part the interface into two relaxed slabs, with the film still strained.", "shortest_distance_across_A": "The shortest distance between an atom of the substrate and one of the film.", "contact_potential_eV": "The film's work function less the substrate's, on the bare faces that join."}, "search": ["the learned potential PET-MAD, with D3's dispersion, relaxed 32 placings of 2 pairs of endings, and has a work of separation of 3.99 J/m² for this one", "Cr ends, before relaxing and in one cell of its face, in Cr, Cr at 1.5 Å, Cr at 3.0 Å", "YCu₅ ends, before relaxing and in one cell of its face, in Cu, Cu₂ at 0.7 Å, Cu at 1.4 Å, YCu at 2.9 Å", "the potential has no spin, and was given V in place of Cr", "in the search, magnetic Cr kept its bulk's structure throughout"], "other_endings": ["in the same DFT with YCu₅ ending in YCu, Cu at 1.4 Å, Cu₂ at 2.2 Å, Cu at 2.9 Å, which ranks 0.48 J/m² behind: contact potential −0.41 eV and work of separation 2.31 J/m², with a bare work function of 3.40 eV for YCu₅ and Cu–Cr nearest across (its joined cell's furthest atom, of Y, moved 0.37 Å)"], "bonding": "shortest distance across 2.40 Å (Cu–Cr, the film's atom first); contacts within 1.17 times their covalent radii and 0.7 Å of both atoms' shortest: Cu–Cr 62.3 per nm² at 2.40–3.04 Å", "magnetism": ["bulk Cr is antiferromagnetic, with 2.7 µB on Cr, which came lowest from 3 collinear starts in VASP's r²SCAN before it was relaxed, by 293 meV for each magnetic atom; longer and non-collinear orders weren't tried, and the real crystal's may differ", "in our DFT code's spheres, which differ from VASP's, its magnetic atoms nearest the interface have 2.6 to 2.9 µB on Cr, against 3.3 µB on Cr at the bare face; inside the slab they have 2.5 µB on Cr", "Cr's cells are counted as magnetic ones, and its slab's moments needn't cancel", "with spins started as in the bulk, the joined cell has −1.9 µB, and its parts 0.0"], "moments_of_the_structures_atoms_bohr_magnetons": [-3.29, 2.65, -2.47, 2.51, -2.46, 2.49, -2.45, 2.85, -3.29, 2.65, -2.48, 2.51, -2.46, 2.5, -2.41, 2.83, -3.29, 2.65, -2.47, 2.51, -2.47, 2.47, -2.4, 2.91, -3.29, 2.65, -2.47, 2.51, -2.47, 2.48, -2.37, 2.63, -3.29, 2.65, -2.47, 2.51, -2.46, 2.5, -2.46, 2.75, -3.29, 2.65, -2.47, 2.52, -2.46, 2.5, -2.43, 2.81, -3.29, 2.65, -2.47, 2.51, -2.47, 2.48, -2.45, 2.75, 0.01, 0.0, 0.0, 0.0, 0.0, 0.0, 0.0, -0.0, -0.0, 0.0, 0.0, 0.0, -0.01, -0.01, 0.09, -0.0, 0.0, 0.09, 0.01, -0.0, 0.0, 0.0, 0.0, 0.0, 0.01, -0.0, 0.0, -0.0, 0.0, -0.0, -0.03, 0.0, 0.11, 0.07, 0.06, 0.09, 0.02, -0.0, 0.0, 0.0, 0.0, 0.0, 0.0, -0.0, -0.0, -0.0, 0.0, 0.0, -0.04, -0.0, -0.0, 0.01, 0.0, 0.09], "structure": {"cell_A": [[2.951, 5.902, 0.0], [-8.852, 2.951, 0.0], [0.0, 0.0, 38.4]], "symbols": "Cr Cr Cr Cr Cr Cr Cr Cr Cr Cr Cr Cr Cr Cr Cr Cr Cr Cr Cr Cr Cr Cr Cr Cr Cr Cr Cr Cr Cr Cr Cr Cr Cr Cr Cr Cr Cr Cr Cr Cr Cr Cr Cr Cr Cr Cr Cr Cr Cr Cr Cr Cr Cr Cr Cr Cr Y Cu Cu Cu Cu Cu Y Cu Cu Cu Cu Cu Y Cu Cu Cu Cu Cu Y Cu Cu Cu Cu Cu Y Cu Cu Cu Cu Cu Y Cu Cu Cu Cu Cu Y Cu Cu Cu Cu Cu Y Cu Cu Cu Cu Cu Y Cu Cu Cu Cu Cu", "substrate_atoms": 56, "positions_from_the_learned_potential_A": [[-4.43, 4.43, 7.66], [-5.9, 2.95, 9.13], [-4.43, 4.43, 10.61], [-5.9, 2.95, 12.09], [-4.43, 4.43, 13.56], [-5.9, 2.95, 15.04], [-4.43, 4.43, 16.51], [-5.9, 2.95, 17.99], [-4.43, 7.38, 7.66], [-5.9, 5.9, 9.13], [-4.43, 7.38, 10.61], [-5.9, 5.9, 12.09], [-4.43, 7.38, 13.56], [-5.9, 5.9, 15.04], [-4.43, 7.38, 16.51], [-5.9, 5.9, 17.99], [-1.48, 4.43, 7.66], [-2.95, 2.95, 9.13], [-1.48, 4.43, 10.61], [-2.95, 2.95, 12.09], [-1.48, 4.43, 13.56], [-2.95, 2.95, 15.04], [-1.48, 4.43, 16.51], [-2.95, 2.95, 17.99], [-4.43, 1.48, 7.66], [-2.95, 5.9, 9.13], [-4.43, 1.48, 10.61], [-2.95, 5.9, 12.09], [-4.43, 1.48, 13.56], [-2.95, 5.9, 15.04], [-4.43, 1.48, 16.51], [-2.95, 5.9, 17.99], [-7.38, 4.43, 7.66], [0.0, 0.0, 9.13], [-7.38, 4.43, 10.61], [0.0, 0.0, 12.09], [-7.38, 4.43, 13.56], [0.0, 0.0, 15.04], [-7.38, 4.43, 16.51], [0.0, 0.0, 17.99], [1.48, 4.43, 7.66], [-0.0, 2.95, 9.13], [1.48, 4.43, 10.61], [-0.0, 2.95, 12.09], [1.48, 4.43, 13.56], [-0.0, 2.95, 15.04], [1.48, 4.43, 16.51], [-0.0, 2.95, 17.99], [-1.48, 1.48, 7.66], [-0.0, 5.9, 9.13], [-1.48, 1.48, 10.61], [-0.0, 5.9, 12.09], [-1.48, 1.48, 13.56], [-0.0, 5.9, 15.04], [-1.48, 1.48, 16.51], [-0.0, 5.9, 17.99], [-7.56, 4.23, 30.72], [-6.09, 7.18, 30.74], [-4.12, 7.67, 29.38], [2.52, 5.47, 28.67], [-0.92, 2.0, 28.67], [-7.56, 4.23, 27.94], [-4.12, 7.68, 26.53], [-0.68, 0.79, 26.53], [-7.56, 4.23, 25.13], [-0.92, 2.02, 24.41], [2.52, 5.46, 24.41], [0.76, 3.77, 23.68], [-7.46, 4.27, 22.42], [-6.09, 7.23, 22.38], [-4.27, 7.28, 19.5], [-5.87, 8.72, 20.58], [0.15, 3.03, 20.6], [-7.45, 4.38, 19.33], [0.31, 6.2, 30.72], [-1.17, 3.25, 30.74], [0.8, 3.74, 29.38], [-1.42, 4.48, 28.67], [-1.91, 6.92, 28.67], [0.31, 6.2, 27.94], [0.8, 3.74, 26.53], [-1.66, 5.7, 26.53], [0.31, 6.2, 25.13], [-1.9, 6.94, 24.41], [-1.41, 4.48, 24.41], [-3.14, 2.74, 23.66], [0.29, 6.01, 21.85], [-1.31, 3.37, 22.3], [1.4, 4.53, 19.35], [-1.55, 4.5, 19.58], [-1.54, 7.12, 19.63], [-1.48, 1.46, 19.45], [-3.63, 5.21, 30.72], [-5.1, 2.26, 30.74], [-3.14, 2.75, 29.38], [-5.35, 3.5, 28.67], [-5.84, 5.94, 28.67], [-3.63, 5.21, 27.94], [-3.13, 2.76, 26.53], [-5.59, 4.72, 26.53], [-3.63, 5.21, 25.13], [-5.84, 5.95, 24.41], [-5.35, 3.49, 24.41], [-4.09, 7.66, 23.72], [-3.52, 5.41, 22.02], [-4.94, 2.03, 22.28], [-3.1, 2.84, 20.76], [-5.77, 3.15, 20.5], [-6.01, 5.86, 20.53], [-4.28, 4.55, 19.37]], "relaxed_positions_A": [[-4.43, 4.43, 7.66], [-5.9, 2.95, 9.13], [-4.43, 4.43, 10.61], [-5.9, 2.95, 12.09], [-4.42, 4.43, 13.56], [-5.9, 2.96, 15.02], [-4.41, 4.43, 16.52], [-5.85, 2.94, 17.93], [-4.43, 7.38, 7.66], [-5.9, 5.9, 9.13], [-4.43, 7.38, 10.61], [-5.9, 5.9, 12.09], [-4.43, 7.38, 13.56], [-5.9, 5.91, 15.03], [-4.41, 7.38, 16.51], [-5.89, 5.92, 17.93], [-1.48, 4.43, 7.66], [-2.95, 2.95, 9.13], [-1.48, 4.43, 10.61], [-2.95, 2.95, 12.09], [-1.47, 4.42, 13.56], [-2.95, 2.95, 15.04], [-1.48, 4.42, 16.51], [-2.97, 2.93, 18.02], [-4.43, 1.48, 7.66], [-2.95, 5.9, 9.13], [-4.43, 1.48, 10.61], [-2.95, 5.9, 12.09], [-4.42, 1.48, 13.56], [-2.95, 5.9, 15.01], [-4.42, 1.49, 16.49], [-2.89, 5.92, 17.87], [-7.38, 4.43, 7.66], [0.0, 0.0, 9.13], [-7.38, 4.43, 10.61], [0.0, 0.0, 12.09], [-7.38, 4.43, 13.56], [-0.0, 0.0, 15.03], [-7.38, 4.43, 16.52], [0.0, -0.03, 17.92], [1.48, 4.43, 7.66], [0.0, 2.95, 9.13], [1.48, 4.43, 10.61], [0.0, 2.95, 12.09], [1.47, 4.43, 13.57], [-0.0, 2.95, 15.03], [1.46, 4.43, 16.52], [-0.05, 2.97, 17.95], [-1.48, 1.48, 7.66], [0.0, 5.9, 9.13], [-1.48, 1.48, 10.61], [0.0, 5.9, 12.09], [-1.48, 1.47, 13.57], [0.0, 5.9, 15.03], [-1.48, 1.47, 16.54], [-0.07, 5.94, 17.95], [-7.57, 4.22, 30.74], [-6.09, 7.17, 30.76], [-4.13, 7.66, 29.4], [2.51, 5.45, 28.69], [-0.93, 1.99, 28.69], [-7.57, 4.22, 27.96], [-4.12, 7.66, 26.55], [-0.68, 0.77, 26.55], [-7.57, 4.22, 25.15], [-0.93, 2.01, 24.42], [2.52, 5.45, 24.42], [0.76, 3.75, 23.71], [-7.47, 4.25, 22.41], [-6.09, 7.22, 22.39], [-4.2, 7.27, 19.54], [-5.84, 8.67, 20.54], [0.13, 3.0, 20.58], [-7.45, 4.38, 19.32], [0.3, 6.18, 30.74], [-1.17, 3.23, 30.76], [0.79, 3.73, 29.4], [-1.42, 4.47, 28.69], [-1.91, 6.91, 28.69], [0.3, 6.19, 27.96], [0.8, 3.73, 26.55], [-1.66, 5.69, 26.55], [0.3, 6.18, 25.15], [-1.91, 6.92, 24.42], [-1.42, 4.46, 24.42], [-3.15, 2.73, 23.69], [0.33, 6.04, 21.96], [-1.3, 3.32, 22.32], [1.35, 4.55, 19.36], [-1.57, 4.52, 19.69], [-1.58, 7.08, 19.76], [-1.49, 1.41, 19.52], [-3.63, 5.2, 30.74], [-5.11, 2.25, 30.76], [-3.14, 2.74, 29.4], [-5.36, 3.49, 28.69], [-5.85, 5.93, 28.69], [-3.63, 5.2, 27.96], [-3.14, 2.75, 26.55], [-5.6, 4.71, 26.55], [-3.63, 5.2, 25.15], [-5.84, 5.94, 24.42], [-5.35, 3.48, 24.42], [-4.1, 7.66, 23.75], [-3.56, 5.36, 22.09], [-4.98, 2.06, 22.3], [-3.12, 2.85, 20.76], [-5.73, 3.2, 20.47], [-6.02, 5.89, 20.5], [-4.23, 4.64, 19.39]], "largest_force_eV_per_A": 0.075}, "notes_on_the_results": {"warnings": ["The joined cell has rearranged, moving an atom of Cu in YCu₅ by 1.8 Å, and another search could end elsewhere."]}, "run_times": ["structure search with the learned potential PET-MAD and D3 (110 atoms): 173 s on 16 vCPUs (AMD EPYC).", "r²SCAN+rVV10 relaxation of a slab in our DFT code, 7 runs (54 to 110 atoms): 62 to 3,853 s each on 16 vCPUs (AMD EPYC, Intel Xeon).", "r²SCAN+rVV10 single point of a slab in our DFT code, 2 runs (110 atoms): 418 to 672 s each on 60 vCPUs (AMD EPYC, Intel Xeon).", "r²SCAN+rVV10 single point of a slab in our DFT code, 3 runs (54 to 56 atoms): 143 to 230 s each on 16 vCPUs (Intel Xeon)."]}